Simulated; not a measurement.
{"formula": "K8At5Br3", "space_group": "R-3m", "property": "doping limits", "method": {"name": "r²SCAN+rVV10 supercells of the charged native defects, at one k-point, corrected for their size, and set against HSE06's band edges", "program": "VASP 6.6.1, with our DFT code for the band edges and the permittivity, and pydefect 0.10.1 for the correction", "known_error": "Where two crystals' limits differed by 0.75 eV or more, the one with the lower value had reached the higher measured carrier density in 26 of 26 p-type pairs, mostly against three oxides, and 36 of 47 n-type ones, and in wide gaps the limits can be too hopeful by 0.7 eV or more."}, "notes": ["The limits are from vacancies of K, At and Br; interstitial K, At and Br; the antisites Br on K, At on K, K on Br and K on At. Net charges are in brackets, with any spin. With its electrons paired, each is taken at its usual charges, or, if it has none, at growing charges of both signs, up to one that is too great for it, and beyond 4 only as far as its ions' full charges lead. Unpaired electrons are tried where one of those states has a level for them. A listed state needn't be the defect's stable one anywhere in the gap, and at a high charge may include carriers that the host traps beside it. The supercell has 48 atoms, and its images lie 9.8 Å apart. There, at one mean-value k-point, away from Γ, VASP relaxed 94 defect structures with PBEsol, and then, with r²SCAN+rVV10, each defect's best at each charge that it held. A relaxation stops, often at its first step in the second functional, once it is predicted to gain under 4 meV more in the first or 8 meV in the second, and that gain is counted. One that runs out of steps may have up to 50 meV left. The size correction (after Kumagai and Oba) uses a static permittivity of 5.1.", "A limit is the Fermi level at which the first of these native defects costs nothing, and says nothing of whether a dopant dissolves or is shallow. The growth may be as rich in Br as the element is at 0 K, and isn't limited by the hot gas.", "The remaining notes are on the crystal's structure and ground state.", "Nearly all the compounds of At from which the hull is built are copies of like elements' compounds, so a missing competing phase is likelier than usual.", "Spin–orbit coupling, left out unless a result names it, is strong in At. In our r²SCAN tests it raised four astatides' formation energies by 0.2 eV per At atom, lowered KAtF₄'s by as much, and narrowed the astatides' gaps by up to 0.9 eV.", "The gap in r²SCAN+rVV10 is typically 20 to 30% too narrow, by our tests.", "With spin–orbit coupling a gap in r²SCAN+rVV10 is usually too narrow, so it needn't be nearer the real one than the gap without."], "caution": "Some of these results are doubtful; see the notes after them.", "values": {"host_band_gap_eV": 4.01, "p_type_limit_above_valence_band_eV": null, "n_type_limit_below_conduction_band_eV": -0.61, "growth_for_these_limits": "the best for each doping"}, "structure": {"cell": {"a": 9.811, "c": 24.129}, "sites": [["K", "6c", 0, 0, 0.2579], ["K", "18h", 0.1609, 0.8391, 0.5891], ["At", "3a", 0, 0, 0], ["At", "3b", 0, 0, 0.5], ["At", "9d", 0.5, 0, 0.5], ["Br", "9e", 0.5, 0, 0]], "relaxed_in": "r²SCAN+rVV10", "starting_structure": "a guess, made by putting other elements into another crystal's structure, with its cell estimated from like compounds, by learned potentials and a fit to DFT's volumes"}, "ground_state": {"method": "r²SCAN+rVV10", "program": "our DFT code", "energy_above_hull_meV_per_atom": 15, "magnetic_order": "none"}, "notes_on_the_results": {"notes": ["Aligned by the mean electrostatic potential, HSE06's valence-band top lies 0.32 eV below r²SCAN+rVV10's, and its conduction-band bottom 0.11 eV above r²SCAN+rVV10's, whose gap is 3.59 eV with the supercell's settings. These values leave out spin–orbit coupling, which narrows the ground state's gap by 0.81 eV. The chemical potentials are bounded by the crystal's competing phases, calculated in our DFT code with r²SCAN+rVV10 at 0 K. Any lower form of its own formula is ignored. These energies put the crystal 15 meV per atom above its competing phases of other formulas, which is within the functional's error, so it is taken as level with them, which narrows the chemical potentials' range or fixes them.", "p-type limit: not settled, since a calculation gave no energy for Br on K (3+) and the whole cell rearranged around Br on K (4+), which might pin first. The structures that did settle put it at 0.01 eV or more, counted from the valence-band top into the gap. With the Fermi level at that value, the At vacancy (+) and At on K (2+) cost nothing. This is with chemical potentials, counted from the elements at 0 K, of −2.84 eV for K, −0.14 eV for At and −1.12 eV for Br, in equilibrium with solid KBr from the Materials Project and solid KAt (structure by analogy). The limit depends on how stable solid KAt really is, for which only a predicted structure was used.", "In that growth, with the Fermi level at the valence-band top, the formation energies, in the order in which the donors would pin it, are −0.01 eV for the At vacancy (+), −0.02 eV for At on K (2+), 0.01 eV for At on K (+, spin 1/2), 0.15 eV for interstitial At (+), 0.16 eV for the Br vacancy (+), 0.73 eV for Br on K (2+), 0.83 eV for K on At (2+), 0.68 eV for interstitial K (+), 1.43 eV for K on Br (2+), 0.82 eV for Br on K (+, spin 1/2), 1.14 eV for interstitial Br (+), 3.28 eV for K on At (+, spin 1/2) and 3.49 eV for K on Br (+, spin 1/2). Around the At vacancy (+), its 6 nearest K (at first 3.59 Å away) move about 0.25 Å outwards.", "n-type limit: −0.61 eV, counted from the conduction-band bottom into the gap, and so inside the band. Only with the Fermi level there would the At vacancy (−) and the K vacancy (−) cost nothing. In a gap this wide, the error in that edge leaves it open whether n-type doping is hindered. This is with chemical potentials, counted from the elements at 0 K, of −0.28 eV for K, −2.70 eV for At and −3.68 eV for Br, in equilibrium with solid KBr from the Materials Project and solid KAt (structure by analogy). The limit depends on how stable solid KAt really is, for which only a predicted structure was used.", "In that growth, with the Fermi level at the conduction-band bottom, the formation energies, in the order in which the acceptors would pin it, are 0.61 eV for the At vacancy (−), 0.61 eV for the K vacancy (−), 0.75 eV for the Br vacancy (−), 2.65 eV for At on K (2−), 2.78 eV for Br on K (2−), 1.89 eV for interstitial Br (−), 2.05 eV for interstitial At (−), 4.18 eV for At on K (−, spin 1/2) and 4.74 eV for Br on K (−, spin 1/2). Around the At vacancy (−), its 6 nearest K (at first 3.48 Å away) move about 0.25 Å inwards.", "HSE06 often falls short in a gap this wide. DD-RSH-CAM, a hybrid whose exact exchange follows the crystal's screening in r²SCAN, puts the band edges 5.6 eV apart, by our DFT code and without spin–orbit coupling. With its edges in place of HSE06's, the same defects would give an n-type limit of −0.01 eV. In our tests on four oxides and nitrides, published n-type limits lay within about 0.2 eV of DD-RSH-CAM's, and three p-type ones between the two hybrids'.", "At on K (4+), At on K (3+), K on Br (4+), K on Br (3+), K on At (4+) and K on At (3+) are left out, since each doesn't hold that charge here, and takes electrons from the valence band or from distant atoms. Br on K (4−), Br on K (3−), At on K (4−), At on K (3−), K on Br (2−), K on Br (−), K on At (2−) and K on At (−) are left out, since each doesn't hold that charge here, and gives electrons to the conduction band or to distant atoms. Whether a defect holds a charge was tested only in PBEsol or r²SCAN, so a state that is left out might be held with the Fermi level between r²SCAN's band edge and HSE06's. The n-type limit lies beyond r²SCAN's own band edge, so such a state could pin the Fermi level sooner. One of the runs for each of Br on K (2+), Br on K (4+), At on K (4+) and K on At (4+) gave no usable energy, so a cheaper form may have been missed."]}, "run_times": {"this_property": ["Our DFT code, r²SCAN single point, 2 runs (16 atoms): 23 s (16 k-points) and 52 s (4×4×4 k-mesh) on 4 vCPUs (Intel Xeon).", "Our DFT code, r²SCAN single point with band energies (16 atoms, 16 k-points, bands at 26 k-points): 18 s on 16 vCPUs (Intel Xeon).", "Our DFT code, r²SCAN single point with band energies, 2 runs (16 atoms): 22 s (16 k-points, bands at 3 k-points) and 43 s (3×3×3 k-mesh, bands at 4 k-points) on 4 vCPUs (Intel Xeon).", "Our DFT code, HSE06 single point (16 atoms, 2×2×2 k-mesh): 39 s on 16 vCPUs (AMD EPYC).", "Our DFT code, r²SCAN DFPT Γ-point phonons, permittivity and Born charges with their ground state (16 atoms, 16 k-points, 144-point k-mesh for the field's response in a reduced basis): 12 min on 16 vCPUs (Intel Xeon).", "pydefect, finite-size charge corrections, 110 runs: 2 to 4 s each on 4 vCPUs, summing to 4.3 min.", "Our DFT code, r²SCAN DFPT permittivity and Born charges with their ground state (16 atoms, 16 k-points, 144-point k-mesh for the field's response in a reduced basis): 6.5 min on 16 vCPUs (Intel Xeon).", "Our DFT code, RPA@r²SCAN dielectric matrix at one q-point with its ground state (16 atoms, 1 k-point, 2,797 empty bands, 100 eV screening cutoff): 2.9 min on 16 vCPUs (Intel Xeon).", "Our DFT code, DD-RSH-CAM single point (16 atoms, 2×2×2 k-mesh): 91 s on 16 vCPUs (Intel Xeon).", "Its runs, timed or not, include those on the perfect crystal, and any on an element, but not those behind its hull of competing phases."]}}